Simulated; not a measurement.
{"formula": "Rb5SbO5", "space_group": "C2/c", "property": "relaxed structure and formation energy", "method": {"name": "r²SCAN", "program": "our DFT code", "known_error": "On oxides and halides in our tests, it missed measured formation enthalpies by 0.07 eV per atom and volumes by 1% on average. Its competing phases and elements may have used any of our builds. Put on one zero, their energies agreed within 0.13 meV per atom in nine of ten, but about one magnetic run in fifty ended in another state."}, "notes": ["A learned potential took the relaxation's first steps, and DFT finished it. No distortion of lower symmetry was looked for, except any that an order of spins or orbitals brings, so the crystal may be unstable against one.", "The values with spin–orbit coupling rest on a further run, with no atom moved. All the others leave it out.", "The hull is built from a list of measured and predicted phases of these elements, in the same method. Most of those were relaxed by a learned potential and then loosely by DFT, which in a few left the potential's cell as it was.", "A label such as Rb1 counts that element's sites, in the structure's order.", "The formation energy is relative to bcc Rb, rhombohedral Sb and O₂ molecules.", "The gap in r²SCAN is typically 20 to 30% too narrow, by our tests."], "values": {"formation_energy_eV_per_atom": -1.556, "energy_above_hull_meV_per_atom": 0, "cohesive_energy_eV_per_atom": 3.42, "band_gap_eV": 2.49, "gap_is_direct": true, "least_direct_gap_eV": 2.49, "density_g_per_cm3": 4.49, "volume_Å3_per_atom": 21.13, "magnetic_order": "none", "formation_energy_with_spin_orbit_eV_per_atom": -1.553, "band_gap_with_spin_orbit_eV": 2.49, "least_direct_gap_with_spin_orbit_eV": 2.49, "dimensions_of_bonding": 3, "is_polar": false, "nearest_neighbours_Å": {"Sb–O": 1.96, "Rb–O": 2.7}, "neighbours": {"Rb1": "5 O (2 at 2.71, 2 at 2.83 and 1 at 2.90 Å)", "Rb2": "5 O at 2.70 to 3.15 Å", "Rb3": "6 O (5 at 2.82 to 3.12 and 1 at 3.50 Å) and 2 Rb at 3.38 and 3.40 Å [2 more O at 4.18 to 4.27 Å]", "Sb": "5 O (3 at 1.96 and 2 at 2.01 Å) [SbO₅ trigonal bipyramid]", "O1 and O2": "1 Sb at 1.96 to 2.01 Å and 5 Rb at 2.70 to 2.98 Å", "O3": "1 Sb at 1.96 Å and 6 Rb at 2.79 to 3.50 Å"}, "shortest_distances_of_other_pairs_Å": {"Rb–Rb": 3.31, "Rb–Sb": 3.63}, "lowest_mixture_of_other_formulas": [{"formula": "Rb3SbO4", "space_group": "Pnma", "share_of_atoms": 0.727, "formation_energy_eV_per_atom": -1.695, "structure_is_from": "Alexandria"}, {"formula": "Rb2O", "space_group": "Fm-3m", "share_of_atoms": 0.273, "formation_energy_eV_per_atom": -1.059, "structure_is_from": "the Materials Project"}], "energy_above_that_mixture_meV_per_atom": -35}, "structure": {"cell": {"a": 7.221, "b": 11.852, "c": 11.321, "beta": 106.36}, "sites": [["Rb", "4e", 0, 0.0596, 0.25], ["Rb", "8f", 0.1057, 0.1372, 0.5418], ["Rb", "8f", 0.1184, 0.3995, 0.0999], ["Sb", "4e", 0, 0.6494, 0.25], ["O", "4e", 0, 0.8146, 0.25], ["O", "8f", 0.1542, 0.3513, 0.627], ["O", "8f", 0.2022, 0.4373, 0.8671]], "relaxed_in": "r²SCAN", "before_relaxation": {"source": "a guess, made by putting other elements into another crystal's structure, and relaxing or resizing it with learned potentials", "space_group": "C2/c", "cell": {"a": 7.242, "b": 11.856, "c": 11.315, "beta": 106.22}, "sites": [["Rb", "4e", 0, 0.0628, 0.25], ["Rb", "8f", 0.1092, 0.137, 0.544], ["Rb", "8f", 0.1226, 0.3982, 0.0989], ["Sb", "4e", 0, 0.6489, 0.25], ["O", "4e", 0, 0.8142, 0.25], ["O", "8f", 0.1531, 0.3522, 0.6252], ["O", "8f", 0.2039, 0.4365, 0.867]]}}, "notes_on_the_results": {"notes": ["Only estimates put some other structures of this formula higher, so one may still be lower. They rest partly on a stored DFT result in ABINIT's r²SCAN, shifted by a fit to the scale of our DFT code's r²SCAN, and partly on a structure that a learned potential relaxed, and DFT didn't. The nearest are in space groups C2 and C2/m, and are estimated to lie about 55 and 165 meV per atom higher.", "The relaxed crystal is itself among the listed phases, one built by analogy with a form of Na₅TaO₅.", "No moments survive from a start with parallel spins.", "The band gap is direct, at Γ."]}, "run_times": {"relaxation_and_ground_state": ["The learned potential PET-MAD, first guess at the structure, which DFT may not use (22 atoms): 10 s on 4 vCPUs (AMD EPYC).", "Our DFT code, r²SCAN single point, 2 runs (22 atoms): 9 s (12 k-points) and 21 s (24 k-points, spin-polarised) on 4 vCPUs (Intel Xeon).", "Our DFT code, r²SCAN single point (22 atoms, 96 k-points): 6 s on 16 vCPUs (AMD EPYC).", "Our DFT code, r²SCAN relaxation (22 atoms, 24 k-points, 5 steps): 15 s on 16 vCPUs (Intel Xeon).", "Our DFT code, r²SCAN single point with band energies (22 atoms, 24 k-points, bands at 76 k-points): 8 s on 16 vCPUs (AMD EPYC).", "Our DFT code, r²SCAN single point with band energies (22 atoms, 24 k-points, bands at 5 k-points): 13 s on 4 vCPUs (Intel Xeon).", "Our DFT code, r²SCAN+SOC single point with band energies (22 atoms, 12 k-points, bands at 11 k-points): 16 s on 16 vCPUs (Intel Xeon).", "Together these used 16 vCPU-minutes."]}}